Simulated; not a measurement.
{"formula": "Eu3(BO3)2", "space_group": "C2/c", "property": "electronic permittivity and Born charges", "method": {"name": "HSE06 perturbation theory, with the ions held, on the structure from r²SCAN, in its magnetic order", "program": "dft", "known_error": "In our tests of HSE06 on 15 magnetic insulators, beside four in which it gave no value or didn't finish, the electronic permittivity was typically 6% from the measured one, and no crystal's mean error was much over 10%, except in two compounds of Eu, whose values were 20 and 51% too high."}, "notes": ["The indices and the reflectance, at normal incidence, hold well below the gap and above the vibrations, and the polarisability is by Clausius and Mossotti's relation. A single permittivity is a mean over directions, and the single index and the reflectance follow from the mean electronic permittivity. The principal indices are listed lowest first, and the birefringence is their spread.", "Tensors have x along a and y in the plane of a and b, and a Born tensor is that of the atom at its site's listed position, with a row for each direction of the field. An element's sites are numbered in the structure's order.", "The structure's stability wasn't tested in HSE06.", "The remaining notes are on the crystal's structure and ground state.", "r²SCAN can make the volume of a compound of divalent Eu 5% too small.", "r²SCAN puts europium's filled 4f states too high, so the real gap may be much wider than r²SCAN's.", "r²SCAN can choose the wrong magnetic order, or give one to a crystal that really has none."], "caution": "Some of these results are doubtful; see the notes after them.", "values": {"electronic_permittivity": 3.43, "refractive_index": 1.85, "principal_refractive_indices": [1.775, 1.882, 1.897], "birefringence": 0.122, "reflectance_below_the_gap": 0.089, "electronic_polarisability_Å3_per_formula_unit": 15.8, "electronic_permittivity_tensor": [[3.29, 0, 0.21], [0, 3.54, 0], [0.21, 0, 3.46]], "born_charges_e": [{"site": "Eu1", "mean": 2.55, "tensor": [[2.59, 0, 0.11], [0, 2.46, 0], [0.14, 0, 2.59]]}, {"site": "Eu2", "mean": 2.55, "tensor": [[2.35, 0.12, 0.12], [0.14, 2.81, 0.06], [0.15, 0.11, 2.49]]}, {"site": "B", "mean": 2.11, "tensor": [[1.5, -0.1, 1.12], [-0.05, 2.88, 0.04], [1.1, 0.02, 1.96]]}, {"site": "O1", "mean": -1.98, "tensor": [[-1.97, 0.35, -0.61], [0.36, -2.18, 0.13], [-0.68, 0.16, -1.77]]}, {"site": "O2", "mean": -1.97, "tensor": [[-1.47, 0.01, -0.22], [0, -2.62, 0.05], [-0.21, 0.06, -1.83]]}, {"site": "O3", "mean": -1.99, "tensor": [[-1.69, -0.21, -0.46], [-0.2, -2.12, -0.27], [-0.43, -0.26, -2.15]]}]}, "structure": {"cell": {"a": 9.663, "b": 9.057, "c": 6.851, "beta": 99.03}, "sites": [["Eu", "4e", 0, 0.1155, 0.25], ["Eu", "8f", 0.187, 0.4381, 0.0669], ["B", "8f", 0.1375, 0.2432, 0.6261], ["O", "8f", 0.0461, 0.3267, 0.4952], ["O", "8f", 0.1374, 0.0905, 0.6127], ["O", "8f", 0.2353, 0.3124, 0.7663]], "relaxed_in": "r²SCAN", "starting_structure": "a measured one from the Crystallography Open Database"}, "ground_state": {"method": "r²SCAN", "program": "dft", "energy_above_hull_meV_per_atom": 4, "magnetic_order": "ferromagnetic"}, "notes_on_the_results": {"notes": ["Where the gap without exact exchange is narrow or closed, as it is here, HSE06's electronic permittivity can be far off.", "The remaining notes are on the crystal's structure and ground state.", "The crystal's relaxation began in space group R-3c with 22 atoms in the primitive cell, and didn't keep that symmetry.", "Going by its formulas, the lowest mixture of competing phases holds more trivalent Eu than the crystal does. r²SCAN binds that ion too weakly, and so puts the crystal too low against that mixture."]}, "run_times": {"this_property": ["HSE06 single point (22 atoms, 32 k-points, spin-polarised): 79 s on 16 vCPUs (Intel Xeon).", "HSE06 DFPT permittivity and Born charges with their ground state (22 atoms, 32 k-points, further k-points of its own for the field's response, spin-polarised): 16 min on 32 vCPUs (Intel Xeon).", "Together these used 8.8 vCPU-hours."]}}